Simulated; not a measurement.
{"formula": "LaAl4Am3O12", "space_group": "C2", "property": "Bader charges", "method": {"name": "r²SCAN, with Bader's analysis of the density", "program": "our DFT code", "known_error": "In our tests on over 100 crystals, our DFT code's and VASP's mean charges of an element differed by 0.01 e in the median, and by about 0.3 e at most, in perchlorates, where our DFT code's match a calculation with all the electrons."}, "notes": ["A Bader charge is not an oxidation state: in a salt it's usually smaller, and in an alloy it also counts how the atoms share the space.", "Our own script averages the atoms' charges, and gives any maximum of the density on a bond between two like atoms of a non-metal or metalloid to those atoms.", "The values leave out spin–orbit coupling.", "The remaining notes are on the crystal's structure and ground state.", "Nearly all the compounds of Am from which the hull is built are copies of like elements' compounds, so a missing competing phase is likelier than usual.", "A partly filled 5f shell has several states in r²SCAN, and a calculation can end in one that is up to 0.1 eV per atom above the lowest, with another gap and another ranking of the magnetic orders. An order of the 5f electrons can distort a crystal far more here than it really does: in our tests it strained a cubic one by 3.5%. In our tests against measurement, r²SCAN bound trivalent americium too weakly, by about 0.8 eV for each Am atom, and tetravalent by 0.4. So it can make americium divalent where it really isn't.", "The ground state's moments on americium are the spins alone, without the orbital moments that spin–orbit coupling brings. In trivalent americium, the usual kind, the orbital moment cancels the spin, so americium may really have no moment.", "r²SCAN puts the filled 5f levels of americium too high and the empty ones too low, so the real gap may be much wider than r²SCAN's, as it was by 1.5 to 2 eV in our tests of three dioxides.", "r²SCAN can choose the wrong magnetic order, or give one to a crystal that really has none."], "caution": "The crystal's structure or ground state is in some doubt; see the notes after the results.", "structure": {"cell": {"a": 9.163, "b": 5.372, "c": 9.154, "beta": 108.86}, "sites": [["La", "2a", 0, 0, 0], ["Al", "4c", 0.1243, 0.9987, 0.3757], ["Al", "4c", 0.1259, 0.4991, 0.8744], ["Am", "2b", 0, 0.5013, 0.5], ["Am", "4c", 0.2498, 0.4947, 0.2518], ["O", "2a", 0, 0.5486, 0], ["O", "2b", 0, 0.0565, 0.5], ["O", "4c", 0.0146, 0.2536, 0.2395], ["O", "4c", 0.0173, 0.7497, 0.7337], ["O", "4c", 0.2331, 0.7459, 0.5143], ["O", "4c", 0.2382, 0.2538, 0.016], ["O", "4c", 0.2475, 0.9414, 0.2495]], "relaxed_in": "r²SCAN", "starting_structure": "a guess, made by putting other elements into another crystal's structure, with its cell estimated from like compounds, by learned potentials and a fit to DFT's volumes"}, "values": {"mean_charges_e": {"La": 2.14, "Al": 2.6, "Am": 2.09, "O": -1.56}, "mean_basin_volumes_Å3": {"La": 16.3, "Al": 3.1, "Am": 16.1, "O": 11.4}}, "ground_state": {"method": "r²SCAN", "program": "our DFT code", "energy_above_hull_meV_per_atom": 15, "magnetic_order": "ferrimagnetic", "kind_of_order_is_decided_in_this_method": false}, "notes_on_the_results": {"notes": ["The remaining notes are on the crystal's structure and ground state.", "The crystal's relaxation began in space group R32 with 20 atoms in the primitive cell, and didn't keep that symmetry.", "The magnetic order is undecided, since the lowest states are too close to rank with confidence."]}, "run_times": {"this_property": ["Our DFT code, r²SCAN single point with Bader charges (20 atoms, 196 k-points, spin-polarised): 2.2 min on 16 vCPUs (Intel Xeon)."]}}